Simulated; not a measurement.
{"material": "amorphous SiO₂/largely crystalline HfO₂ with an oxide layer of 75% Al and 25% Ce", "family": "dipole layers between amorphous silica and largely crystalline hafnia", "design": {"dopant": "Al", "codopant": "Ce", "share": 25}, "added_cations_1e14_per_cm2": {"Al": 5.44, "Ce": 1.81}, "method": "Learned potentials made this structure. NEP89 quenched the two films, and PET-MAD relaxed them, and then, with every mass set to 25 u, melted the middle of the stack at 5000 K, held it at 3200 K for 4.5 ps, cooled it to 1400 K in 9 ps and then to 100 K, and relaxed it. r²SCAN at 500 eV (PAW, Γ point, dipole correction) then relaxed it for up to 12 steps, towards 0.12 eV/Å. Atoms tagged 0 stayed where the potentials put them, and those tagged 2 moved as one body. The undoped stacks' and crystalline oxides' values were calculated beforehand in the DFT code, with the same PAW files. A threshold shift is the vacuum step of a blank, which is the same stack with a layer of HfO₂, less this stack's.", "check_against_measurements": "This method missed its check: for six elements, differences between mean shifts were 0.32 V off, where 0.25 was allowed and predicting no change gives 0.44. That supports a large change's direction, and not its size. The other quantities are unchecked. Measured with Al alone, in other stacks: +40 mV for each 10¹⁴/cm² (Suarez-Segovia et al., IEEE Electron Device Letters), and +0.12 V for 0.56 nm of its oxide (Zheng et al., IEEE Transactions on Electron Devices, 2022). No measured shift was compared for Ce.", "limits": "There is no silicon channel, gate metal or fixed charge, and the layer was put at the interface by hand. The potentials have no explicit long-range electrostatics. PET-MAD's energies favour large dipoles more than r²SCAN's do, so it probably exaggerates differences between layers. The slab's free faces can set its gap. The melt's height is fixed by an assumed volume for each oxide, which the added thickness mostly repeats.", "note": "This is one small glass. Its step scatters from glass to glass by 0.6 to 1.2 V, depending on the layer, so only the mean of many is a prediction. A state's shares are as the DFT code divides it among the atoms, and another division would give other shares.", "zero_of_the_shifts": "The blank only adds HfO₂ to HfO₂, which should shift nothing, yet its vacuum step lies 0.26 ± 0.05 V from that of the stack with no layer, for an unknown cause. So the zero of these shifts is unsure by about that much, and those from the blank were mostly more negative than the measured ones. This layer's mean shift is negative from the blank and positive from the stack with no layer, so the calculation doesn't show which way it moves a threshold.", "threshold_shift_of_all_cells_V": {"mean": -0.021, "standard_error": 0.073, "cells": 122, "mean_from_the_stack_with_no_layer": 0.248}, "r2SCAN": {"vacuum_step_hafnia_less_silica_eV": -1.047, "slab_gap_eV": 1.353, "highest_filled_state_shares": {"Si": 0.0, "O": 0.94, "Hf": 0.04, "Ce": 0.01, "Al": 0.01}, "lowest_empty_state_shares": {"Si": 0.0, "O": 0.04, "Hf": 0.0, "Ce": 0.96, "Al": 0.0}, "threshold_shift_V": -0.372, "largest_force_left_eV_per_angstrom": 0.293, "dopants": {"Al": {"effective_coordination_number": 4.63, "oxygen_bond_angstrom": 1.821, "share_of_its_oxygens_on_Si": 0.27, "share_of_its_oxygens_on_Hf": 0.77}, "Ce": {"effective_coordination_number": 3.2, "oxygen_bond_angstrom": 2.078, "share_of_its_oxygens_on_Si": 0.5, "share_of_its_oxygens_on_Hf": 0.17}}, "Si_O_Si_bridges": 41, "oxygens_on_one_Si": 14, "O_O_bonds": 0}, "structure_from_the_learned_potentials": {"cell_angstrom": [10.5, 10.5, 29.0], "elements": "Si O O Si Si Si Si O O Si Si O Si O O O O O O Si O O Si O O O O Si O Si O Si O O O O O O Si O O O Si O Si O Si Si O Si O Si Si O O Si O O O O O O O Si O Si O O O O O O O O O Hf Hf Hf O O O Hf O Hf O Hf O Hf Hf Hf O O O Hf O O Hf Hf O O Hf Hf O O O Hf O O Hf O O Hf O O O O O Hf Hf O O Hf O O Hf O O Hf Hf O O O O O O O O O O O Hf O O O Ce Ce O O Al O O O O O O O Al O Al O Al O O Al Al", "tags": "000110000011010101110110011001011111011101001111100011011110010010101010121212222212222122112112112121211122111211212122112212222111211211211122111111111111111111111", "positions_angstrom": [[0.76, 0.581, 6.048], [4.452, 4.374, 8.214], [8.65, 3.185, 6.937], [2.883, 6.166, 14.309], [8.51, 4.289, 10.425], [4.683, 7.5, 6.748], [5.706, 1.906, 6.141], [0.191, 9.733, 6.755], [2.17, 0.05, 5.396], [8.631, 1.666, 6.348], [6.12, 8.722, 10.175], [4.675, 8.117, 10.597], [9.533, 9.768, 7.897], [7.812, 7.345, 17.614], [4.379, 6.017, 6.135], [8.94, 3.284, 11.729], [1.183, 1.844, 6.973], [4.948, 0.432, 12.636], [7.006, 4.205, 10.108], [0.82, 0.09, 12.996], [5.341, 3.475, 5.876], [5.714, 10.064, 9.319], [8.89, 2.141, 12.872], [3.704, 10.429, 7.651], [3.813, 7.754, 8.103], [7.301, 10.115, 17.691], [0.99, 5.197, 11.472], [9.352, 4.511, 7.541], [2.787, 3.875, 6.237], [2.612, 5.308, 11.318], [4.206, 8.718, 5.757], [8.21, 7.205, 16.061], [10.268, 9.888, 9.329], [8.902, 5.699, 11.325], [2.314, 0.678, 12.965], [6.832, 9.348, 11.51], [7.197, 1.58, 5.598], [6.689, 9.774, 14.134], [3.592, 3.397, 9.301], [7.596, 1.174, 12.664], [8.646, 0.603, 7.591], [3.436, 4.032, 10.79], [1.56, 3.396, 7.185], [2.054, 3.38, 8.73], [3.396, 7.816, 9.652], [3.158, 5.685, 12.795], [10.375, 6.378, 11.51], [3.746, 0.764, 13.721], [2.235, 8.944, 9.787], [7.62, 7.162, 7.896], [9.89, 1.242, 5.355], [4.726, 0.668, 8.681], [6.496, 10.447, 12.676], [3.984, 2.296, 14.22], [8.622, 8.436, 7.893], [0.698, 8.994, 10.286], [6.975, 7.523, 9.437], [4.013, 1.823, 9.591], [6.307, 4.27, 13.945], [9.582, 4.357, 9.137], [0.354, 4.46, 6.906], [0.105, 7.484, 10.363], [4.675, 0.869, 5.421], [4.265, 4.461, 6.59], [0.618, 9.618, 11.749], [3.661, 10.243, 6.026], [2.801, 6.436, 10.191], [8.454, 5.859, 7.312], [1.452, 5.754, 14.971], [5.608, 1.663, 7.758], [9.316, 0.78, 15.547], [6.298, 7.531, 7.009], [8.973, 8.61, 15.623], [6.627, 1.542, 23.643], [7.675, 1.337, 19.628], [5.189, 1.54, 22.117], [6.133, 1.479, 18.279], [10.444, 5.036, 22.113], [6.301, 10.289, 21.83], [9.072, 5.034, 23.581], [3.775, 6.796, 21.638], [10.439, 1.54, 22.114], [3.306, 5.22, 17.963], [5.187, 8.542, 22.123], [3.773, 10.294, 21.635], [7.774, 10.289, 23.215], [9.034, 3.28, 21.63], [1.266, 5.423, 18.521], [7.777, 6.788, 23.215], [7.778, 3.285, 23.213], [1.88, 10.033, 18.755], [4.86, 10.313, 18.098], [3.816, 8.546, 23.595], [0.404, 7.476, 14.824], [7.754, 5.288, 19.485], [9.027, 6.79, 21.63], [3.57, 10.487, 19.616], [8.853, 10.214, 19.475], [1.375, 8.541, 23.642], [10.18, 5.033, 19.857], [2.524, 6.79, 23.22], [8.678, 3.268, 19.459], [6.31, 3.288, 21.822], [2.47, 1.694, 19.715], [9.411, 2.845, 17.57], [3.435, 3.45, 19.385], [1.061, 3.288, 21.822], [6.633, 5.036, 23.643], [0.966, 1.513, 18.313], [4.476, 2.652, 17.664], [4.608, 8.141, 16.566], [2.526, 3.288, 23.216], [5.022, 4.834, 19.96], [10.388, 6.936, 17.963], [1.054, 6.79, 21.829], [4.683, 8.542, 19.952], [1.052, 10.291, 21.829], [8.936, 6.891, 19.429], [2.522, 10.291, 23.219], [9.068, 8.54, 23.585], [5.494, 6.659, 18.313], [6.026, 8.608, 18.389], [3.817, 1.541, 23.591], [3.782, 3.287, 21.634], [3.77, 6.56, 19.534], [6.302, 6.791, 21.831], [1.381, 5.038, 23.642], [10.438, 8.541, 22.115], [5.193, 5.038, 22.118], [10.298, 7.058, 12.988], [10.254, 1.299, 12.889], [10.24, 8.585, 19.954], [9.024, 10.291, 21.628], [2.37, 5.084, 20.198], [4.959, 1.584, 20.002], [6.628, 8.539, 23.645], [2.136, 7.408, 18.869], [7.579, 8.58, 19.765], [1.375, 1.544, 23.644], [10.122, 1.519, 19.919], [7.662, 10.272, 15.715], [1.539, 3.447, 18.244], [3.821, 5.039, 23.587], [9.067, 1.535, 23.588], [7.901, 5.199, 13.596], [4.892, 3.448, 15.662], [1.416, 8.738, 16.451], [6.065, 4.904, 16.767], [3.202, 8.857, 15.732], [6.863, 3.318, 18.581], [0.526, 9.667, 14.315], [10.087, 10.069, 17.816], [3.756, 10.313, 15.01], [1.321, 1.147, 16.436], [2.656, 7.791, 14.38], [4.149, 5.701, 15.195], [5.317, 6.509, 16.297], [6.811, 6.951, 15.274], [0.323, 10.297, 16.047], [8.8, 3.037, 14.302], [0.865, 8.591, 18.338], [6.991, 1.783, 16.198], [9.276, 6.158, 15.419], [8.73, 2.406, 16.0], [6.25, 4.986, 18.594]]}, "structure_after_r2SCAN": {"cell_angstrom": [10.5, 10.5, 29.0], "elements": "Si O O Si Si Si Si O O Si Si O Si O O O O O O Si O O Si O O O O Si O Si O Si O O O O O O Si O O O Si O Si O Si Si O Si O Si Si O O Si O O O O O O O Si O Si O O O O O O O O O Hf Hf Hf O O O Hf O Hf O Hf O Hf Hf Hf O O O Hf O O Hf Hf O O Hf Hf O O O Hf O O Hf O O Hf O O O O O Hf Hf O O Hf O O Hf O O Hf Hf O O O O O O O O O O O Hf O O O Ce Ce O O Al O O O O O O O Al O Al O Al O O Al Al", "tags": "000110000011010101110110011001011111011101001111100011011110010010101010121212222212222122112112112121211122111211212122112212222111211211211122111111111111111111111", "positions_angstrom": [[0.76, 0.581, 6.048], [4.452, 4.374, 8.214], [8.65, 3.185, 6.937], [3.261, 6.052, 14.262], [8.926, 4.249, 10.646], [4.683, 7.5, 6.748], [5.706, 1.906, 6.141], [0.191, 9.733, 6.755], [2.17, 0.05, 5.396], [8.631, 1.666, 6.348], [6.225, 8.744, 10.122], [4.788, 8.187, 10.609], [9.533, 9.768, 7.897], [8.312, 7.07, 17.225], [4.379, 6.017, 6.135], [9.585, 2.97, 11.404], [1.183, 1.844, 6.973], [5.486, 0.55, 12.542], [7.392, 4.29, 11.108], [1.274, -0.036, 12.842], [5.341, 3.475, 5.876], [5.764, 10.067, 9.259], [9.472, 2.011, 12.705], [3.704, 10.429, 7.651], [3.813, 7.754, 8.103], [7.937, 9.887, 17.407], [1.234, 5.05, 11.294], [9.352, 4.511, 7.541], [2.787, 3.875, 6.237], [2.835, 5.207, 11.288], [4.206, 8.718, 5.757], [8.612, 6.942, 15.642], [10.313, 9.824, 9.295], [9.328, 5.608, 11.549], [2.831, 0.291, 12.611], [7.127, 9.316, 11.335], [7.197, 1.58, 5.598], [7.156, 9.652, 13.957], [3.602, 3.352, 9.259], [8.223, 0.974, 12.483], [8.646, 0.603, 7.591], [3.67, 3.967, 10.735], [1.56, 3.396, 7.185], [2.054, 3.38, 8.73], [3.504, 7.832, 9.685], [3.312, 5.413, 12.796], [10.785, 6.33, 11.54], [4.155, 0.646, 13.51], [2.33, 8.936, 9.811], [7.62, 7.162, 7.896], [9.89, 1.242, 5.355], [4.726, 0.668, 8.681], [6.971, 10.402, 12.55], [4.035, 2.166, 14.065], [8.622, 8.436, 7.893], [0.769, 8.938, 10.238], [6.989, 7.444, 9.421], [3.982, 1.782, 9.576], [6.369, 3.58, 13.84], [9.582, 4.357, 9.137], [0.354, 4.46, 6.906], [0.258, 7.397, 10.321], [4.675, 0.869, 5.421], [4.265, 4.461, 6.59], [0.633, 9.615, 11.662], [3.661, 10.243, 6.026], [3.037, 6.426, 10.267], [8.454, 5.859, 7.312], [1.996, 5.66, 15.222], [5.608, 1.663, 7.758], [9.907, 0.712, 15.319], [6.298, 7.531, 7.009], [9.401, 8.374, 15.294], [7.24, 1.326, 23.299], [8.282, 1.141, 19.296], [5.802, 1.325, 21.773], [6.753, 1.274, 17.952], [11.057, 4.82, 21.769], [6.914, 10.074, 21.486], [9.684, 4.819, 23.237], [4.388, 6.58, 21.294], [11.052, 1.324, 21.77], [3.934, 5.004, 17.51], [5.799, 8.326, 21.779], [4.386, 10.078, 21.291], [8.387, 10.073, 22.871], [9.646, 3.064, 21.286], [1.856, 5.224, 17.987], [8.39, 6.572, 22.872], [8.39, 3.069, 22.869], [2.495, 9.816, 18.497], [5.487, 10.107, 17.753], [4.428, 8.33, 23.251], [0.822, 7.333, 14.841], [8.321, 5.099, 19.155], [9.64, 6.574, 21.287], [4.214, 10.278, 19.291], [9.428, 10.009, 19.153], [1.988, 8.325, 23.298], [10.791, 4.887, 19.408], [3.137, 6.574, 22.876], [9.251, 3.114, 19.126], [6.923, 3.073, 21.478], [3.069, 1.469, 19.49], [9.968, 2.775, 17.261], [3.992, 3.236, 19.137], [1.673, 3.072, 21.478], [7.245, 4.821, 23.299], [1.604, 1.293, 18.091], [4.989, 2.369, 17.464], [5.085, 7.928, 16.346], [3.139, 3.072, 22.872], [5.585, 4.626, 19.621], [10.943, 6.807, 17.453], [1.666, 6.574, 21.485], [5.261, 8.333, 19.613], [1.664, 10.075, 21.485], [9.53, 6.673, 19.016], [3.135, 10.076, 22.875], [9.68, 8.324, 23.242], [6.066, 6.441, 18.019], [6.617, 8.393, 18.056], [4.43, 1.325, 23.248], [4.395, 3.071, 21.29], [4.325, 6.359, 19.194], [6.915, 6.575, 21.488], [1.993, 4.822, 23.298], [11.051, 8.325, 21.771], [5.806, 4.822, 21.775], [11.132, 7.035, 12.918], [10.91, 1.327, 12.886], [10.843, 8.346, 19.58], [9.636, 10.075, 21.284], [2.941, 4.906, 19.755], [5.585, 1.339, 19.696], [7.24, 8.324, 23.302], [2.691, 7.155, 18.461], [8.189, 8.337, 19.418], [1.987, 1.328, 23.3], [10.711, 1.325, 19.601], [8.28, 10.141, 15.456], [2.186, 3.222, 17.918], [4.434, 4.823, 23.244], [9.68, 1.319, 23.244], [7.639, 4.836, 13.308], [4.849, 3.341, 15.586], [1.977, 8.643, 16.223], [6.479, 4.634, 16.459], [3.728, 8.712, 15.5], [7.426, 3.119, 18.287], [1.028, 9.55, 14.164], [10.694, 9.947, 17.518], [4.263, 10.16, 14.763], [1.998, 1.025, 16.201], [3.104, 7.65, 14.199], [4.65, 5.576, 14.896], [5.756, 6.276, 16.103], [7.162, 6.698, 14.936], [0.928, 10.253, 15.807], [9.161, 2.969, 14.032], [1.458, 8.412, 18.03], [7.576, 1.565, 15.978], [9.643, 5.913, 14.973], [9.224, 2.323, 15.732], [6.813, 4.767, 18.257]]}, "run_times": ["melt and quench of 2 cells with the learned potential PET-MAD, 64 runs (165 atoms): 2,062 to 5,563 s each on 4 vCPUs (AMD EPYC, Intel Xeon).", "r²SCAN relaxation, 128 runs (165 atoms): 349 to 7,947 s each on 16 vCPUs (AMD EPYC, Intel Xeon).", "HSE06 single point, 4 runs (165 atoms): 695 to 924 s each on 16 vCPUs (AMD EPYC)."]}